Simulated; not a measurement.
{"formula": "MoPt14Cu", "space_group": "P4/mmm", "property": "Bader charges", "method": {"name": "r²SCAN, with Bader's analysis of the density", "program": "our DFT code", "known_error": "In our tests on over 100 crystals, our DFT code's and VASP's mean charges of an element differed by 0.01 e in the median, and by about 0.3 e at most, in perchlorates, where our DFT code's match a calculation with all the electrons."}, "notes": ["Sites are numbered by element in the order of the structure's list, and are given only where an element's atoms differ by 0.05 e or more.", "A Bader charge is not an oxidation state: in a salt it's usually smaller, and in an alloy it also counts how the atoms share the space.", "Our own script averages the atoms' charges, and gives any maximum of the density on a bond between two like atoms of a non-metal or metalloid to those atoms.", "Electrons between the atoms, as in an electride, count as an atom's unless the density has a maximum there.", "The values leave out spin–orbit coupling."], "values": {"mean_charges_e": {"Mo": 1.33, "Pt": -0.13, "Cu": 0.5}, "charges_of_unlike_sites_e": {"Pt1": 0.0, "Pt2": -0.11, "Pt3": -0.05, "Pt4": -0.22, "Pt5": -0.15}, "mean_basin_volumes_Å3": {"Mo": 11.8, "Pt": 15.7, "Cu": 9.9}}, "structure": {"cell": {"a": 5.533, "c": 7.869}, "sites": [["Mo", "1a", 0, 0, 0], ["Pt", "1b", 0, 0, 0.5], ["Pt", "1d", 0.5, 0.5, 0.5], ["Pt", "2e", 0, 0.5, 0.5], ["Pt", "2f", 0, 0.5, 0], ["Pt", "8r", 0.2492, 0.2492, 0.2421], ["Cu", "1c", 0.5, 0.5, 0]], "relaxed_in": "r²SCAN", "starting_structure": "a calculated one from the Alexandria database"}, "ground_state": {"method": "r²SCAN", "program": "our DFT code", "energy_above_hull_meV_per_atom": 21, "magnetic_order": "none"}, "run_times": {"this_property": ["Our DFT code, r²SCAN single point with Bader charges (16 atoms, 864 k-points): 70 s on 16 vCPUs (Intel Xeon)."]}}